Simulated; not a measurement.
{"formula": "WPt12In3", "space_group": "P4/mmm", "property": "relaxed structure and formation energy", "method": {"name": "r²SCAN", "program": "our DFT code", "known_error": "On alloys and other crystals with few anions or none in our tests, it missed measured formation enthalpies by 0.05 eV per atom and volumes by 1.5% on average. Its competing phases and elements may have used any of our builds. Put on one zero, their energies agreed within 0.13 meV per atom in nine of ten, but about one magnetic run in fifty ended in another state."}, "notes": ["A learned potential took the relaxation's first steps, and DFT finished it. No distortion of lower symmetry was looked for, except any that an order of spins or orbitals brings, so the crystal may be unstable against one.", "The values with spin–orbit coupling rest on a further run, with no atom moved and the spins started along c. All the others leave it out. In our tests on six compounds, our DFT code and VASP differed by 0.01 eV per atom on average in the coupling's effect on the formation energy.", "The hull is built from a list of measured and predicted phases of these elements, in the same method. Most of those were relaxed by a learned potential and then loosely by DFT, which in a few left the potential's cell as it was.", "In our tests the cohesive energies of 22 transition metals missed by 0.4 eV per atom on average, and a compound carries its elements' errors in proportion.", "The states at the Fermi level are averaged over about 0.1 eV.", "A label such as Pt1 counts that element's sites, in the structure's order.", "The formation energy is relative to bcc W, fcc Pt and tetragonal In.", "Our list of phases has no other structure of this formula, so none was compared."], "caution": "Some of these results are doubtful; see the notes after them.", "values": {"formation_energy_eV_per_atom": -0.408, "energy_above_hull_meV_per_atom": 0, "cohesive_energy_eV_per_atom": 5.62, "band_gap_eV": 0.0, "states_at_fermi_level_per_eV_per_atom": 0.5, "unenhanced_sommerfeld_coefficient_mJ_per_K2_per_mol_of_atoms": 1.18, "density_g_per_cm3": 18.65, "volume_Å3_per_atom": 15.97, "magnetic_order": "ferromagnetic", "kind_of_order_is_decided_in_this_method": false, "net_moment_μB_per_formula_unit": 0.15, "formation_energy_with_spin_orbit_eV_per_atom": -0.378, "band_gap_with_spin_orbit_eV": 0.0, "states_at_fermi_level_with_spin_orbit_per_eV_per_atom": 0.5, "dimensions_of_bonding": 3, "is_polar": false, "nearest_neighbours_Å": {"Pt–Pt": 2.73, "W–Pt": 2.73, "Pt–In": 2.8}, "neighbours": {"W": "12 Pt (8 at 2.73 and 4 at 2.83 Å) [cuboctahedron]", "Pt1": "8 Pt at 2.73 Å and 4 W at 2.83 Å [cuboctahedron]", "Pt2, Pt3 and Pt5": "4 In at 2.80 to 2.83 Å and 8 Pt at 2.83 to 2.88 Å [cuboctahedron]", "Pt4": "2 W at 2.73 Å, 8 Pt (2 at 2.73, 4 at 2.83 and 2 at 2.86 Å) and 2 In at 2.94 Å [cuboctahedron]", "In1 and In2": "12 Pt at 2.80 to 2.94 Å [cuboctahedron]"}, "shortest_distances_of_other_pairs_Å": {"In–In": 3.97, "W–W": 4.0}, "lowest_mixture_of_other_formulas": [{"formula": "WPt9In2", "space_group": "P4/mmm", "share_of_atoms": 0.75, "formation_energy_eV_per_atom": -0.396, "structure_is_from": "Alexandria"}, {"formula": "Pt3In", "space_group": "Pm-3m", "share_of_atoms": 0.25, "formation_energy_eV_per_atom": -0.433, "structure_is_from": "the Materials Project"}], "energy_above_that_mixture_meV_per_atom": -3}, "structure": {"cell": {"a": 3.997, "c": 15.991}, "sites": [["W", "1a", 0, 0, 0], ["Pt", "1c", 0.5, 0.5, 0], ["Pt", "1d", 0.5, 0.5, 0.5], ["Pt", "2h", 0.5, 0.5, 0.245], ["Pt", "4i", 0, 0.5, 0.1166], ["Pt", "4i", 0, 0.5, 0.3743], ["In", "1b", 0, 0, 0.5], ["In", "2g", 0, 0, 0.2518]], "relaxed_in": "r²SCAN", "before_relaxation": {"source": "a calculated one from the Alexandria database", "space_group": "P4/mmm", "cell": {"a": 4.031, "c": 16.114}, "sites": [["W", "1a", 0, 0, 0], ["Pt", "1c", 0.5, 0.5, 0], ["Pt", "1d", 0.5, 0.5, 0.5], ["Pt", "2h", 0.5, 0.5, 0.2446], ["Pt", "4i", 0, 0.5, 0.1164], ["Pt", "4i", 0, 0.5, 0.3741], ["In", "1b", 0, 0, 0.5], ["In", "2g", 0, 0, 0.2515]]}}, "notes_on_the_results": {"notes": ["The relaxed crystal is itself among the listed phases, one from Alexandria.", "The magnetic order is undecided, since the lowest states are too close to rank with confidence. DFT often gives a metal weak moments that the real one lacks, so this one's may not be real."]}, "run_times": {"relaxation_and_ground_state": ["The learned potential PET-MAD, first guess at the structure, which DFT may not use (16 atoms): 14 s on 4 vCPUs (AMD EPYC).", "Our DFT code, r²SCAN single point, 2 runs (16 atoms): 13 s (243 k-points, light settings) and 31 s (32 k-points, spin-polarised) on 4 vCPUs.", "Our DFT code, r²SCAN single point, 14 runs: from 13 s (16 atoms, 243 k-points, spin-polarised, light settings) to 2.0 min (32 atoms, 100 k-points, spin-polarised, light settings) on 16 vCPUs, summing to 8.4 min.", "Our DFT code, r²SCAN relaxation (16 atoms, 196 k-points, spin-polarised, 5 steps): 38 s on 16 vCPUs (Intel Xeon).", "Our DFT code, r²SCAN single point with band energies (16 atoms, 1,152 k-points, bands at 111 k-points, spin-polarised): 94 s on 16 vCPUs (AMD EPYC).", "Our DFT code, r²SCAN single point with density of states (16 atoms, 98 k-points, 784-point k-mesh for the density of states, spin-polarised): 19 s on 16 vCPUs (AMD EPYC).", "Our DFT code, r²SCAN+SOC single point with density of states (16 atoms, 98 k-points, 784-point k-mesh for the density of states): 59 s on 16 vCPUs (AMD EPYC).", "Together these used 3.2 vCPU-hours."]}}